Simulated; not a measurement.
{"formula": "HoPO4", "space_group": "I4_1/amd", "property": "the electronic and static permittivities, Born charges and optical vibrations at Γ", "method": {"name": "a repeat of the dielectric response, starting from the crystal as relaxed in r²SCAN", "program": "VASP 6.6.1", "run_in": "r²SCAN", "the_first_calculation_was_run_in": "r²SCAN", "as_run": ["VASP calculated the response to a field from finite fields, and the vibrations at Γ from displacements in r²SCAN, for the crystal as our DFT code relaxed it."], "by_quantity": ["birefringence: r²SCAN, of the electrons alone, at long wavelengths; in size", "refractive index: r²SCAN, of the electrons alone, at long wavelengths"], "the_first_calculation_in_general": "Perturbation theory gives the electronic permittivity and, except in most magnets, the Born charges. Where it can't take the ground state's functional, another stands in. Harmonic vibrations give the ions' part. Against measurements, r²SCAN's electronic permittivity was typically 5% off (HSE06's 2%), at worst 31% high or 66% low, and the top frequency 3%. Across 120 crystals, r²SCAN's static permittivity was typically 4% off below 20, and 21% above. Our DFT code gives the electrons' response and force constants. A repeat uses VASP. Our own scripts take slopes where runs give only forces or Berry phases, impose symmetry and sum rules, find the modes, and apply Gonze and Lee's formulas.", "caveats": ["VASP's response to a field is on a fixed k-mesh, and unlike our DFT code's has no test of its own error.", "Our PAW files hold the 4f electrons of Ho in the core, as those of a trivalent ion, so its 4f moments and levels are left out unless a method treats that shell by name."]}, "notes": ["VASP calculated the response to a field from finite fields, and the vibrations at Γ from displacements in r²SCAN, for the crystal as our DFT code relaxed it.", "VASP's response to a field is on a fixed k-mesh, and unlike our DFT code's has no test of its own error. We set its finite fields up to 2.5 times as strong as those from which VASP warns of tunnelling.", "The f projector that our DFT code uses for Ho was set by agreement with VASP, so the two codes aren't wholly independent here."], "structure": {"origin_choice": 2, "cell": {"a": 6.862, "c": 5.993}, "sites": [["Ho", "4a", 0, 0.75, 0.125], ["P", "4b", 0, 0.25, 0.375], ["O", "16h", 0, 0.0746, 0.2146]], "relaxed_in": "r²SCAN", "starting_structure": "a measured one from the Crystallography Open Database"}, "values": {"electronic_permittivity": 3.12, "static_permittivity": 8.7, "refractive_index": 1.767, "birefringence": 0.097, "lowest_optical_vibration_at_Γ_in_cm⁻¹": 120, "highest_vibration_at_Γ_without_the_longitudinal_shift_in_cm⁻¹": 1059, "highest_vibration_at_Γ_with_the_longitudinal_shift_in_cm⁻¹": 1185}, "notes_on_the_results": {"notes": ["Electronic permittivity ε∞, with the ions held: 3.01 in the plane of a and b and 3.35 along c, with a mean of 3.12. Well below the gap and above the vibrations, the mean gives a refractive index of 1.767, and the birefringence is 0.097, with the higher index for a field along c.", "Born charges in e, as means over directions: Ho +3.94, P +3.73 (principal values +3.40, +3.40 and +4.39), O −1.92 (principal values −2.90, −1.80 and −1.05).", "Static permittivity, with the ions free and the cell held: 8.32 in the plane of a and b and 9.40 along c, with a mean of 8.68. Of the 5.55 that the ions add to the mean, 2.71 comes from the vibration at 197 cm⁻¹ (kinetic energy 48% O, 35% Ho and 17% P), 1.63 from that at 265 cm⁻¹ (55% O, 35% Ho and 10% P) and 0.52 from that at 989 cm⁻¹ (59% O and 41% P). The polar vibrations' mean frequency, weighted by what each adds and taken over inverse squares, is 240 cm⁻¹.", "Optical vibrations at Γ, without the longitudinal shift, run from 120 to 1059 cm⁻¹, and number 33. The lowest one's kinetic energy is 100% O, and the highest one's 60% O and 40% P. With the field that a long polar wave brings, the highest frequency in any direction is 1185 cm⁻¹, and that vibration's kinetic energy is 53% O and 47% P."]}, "run_times": {"this_calculation": ["VASP, r²SCAN finite-field permittivity and Born charges with their ground state (12 atoms, 4×4×4 k-mesh): 14 min on 16 vCPUs (Intel Xeon).", "VASP, r²SCAN forces in one displaced cell for Γ phonons, 8 runs (12 atoms, 4×4×4 k-mesh): 68 s to 2.0 min each on 16 vCPUs, summing to 13 min.", "Together these used 7.0 vCPU-hours."]}}